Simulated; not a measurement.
{"formula": "ZnSiAsP", "space_group": "I2_12_12_1", "property": "electronic permittivity and Born charges", "method": {"name": "HSE06 perturbation theory, with the ions held, on the structure from r²SCAN", "program": "dft", "known_error": "In our tests of HSE06 on 19 crystals without moments, the electronic permittivity was typically 2% from the measured one, and at worst 35% too low."}, "notes": ["Those differ slightly, which adds to the error of any difference between the runs, and can by itself fail a check.", "The structure's stability wasn't tested in HSE06.", "The remaining notes are on the crystal's structure and ground state.", "The gap in r²SCAN is typically 20 to 30% too narrow, by our tests."], "caution": "Some of these results are doubtful; see the notes after them.", "structure": {"cell": {"a": 5.471, "b": 5.509, "c": 10.694}, "sites": [["Zn", "4c", 0, 0.25, 0.1175], ["Si", "4c", 0, 0.25, 0.6213], ["As", "4a", 0.26, 0, 0.25], ["P", "4b", 0.25, 0.5197, 0]], "relaxed_in": "r²SCAN", "starting_structure": "a calculated one from the Materials Project"}, "values": {"electronic_permittivity": null, "refractive_index": null, "principal_refractive_indices": null, "birefringence": null, "reflectance_below_the_gap": null, "electronic_polarisability_Å3_per_formula_unit": null, "electronic_permittivity_tensor": null, "born_charges_e": null}, "ground_state": {"method": "r²SCAN", "program": "dft", "energy_above_hull_meV_per_atom": 8, "magnetic_order": "none"}, "notes_on_the_results": {"notes": ["The numbers that follow are only as calculated, and are too unsure to count as results. The response to a field didn't converge with the k-points of our usual mesh, nor with those of a finer one.", "Electronic permittivity ε∞, with the ions held: 9.41 along a, 9.41 along b and 9.54 along c, with a mean of 9.45. Well below the gap and above the vibrations, the mean gives a refractive index of 3.074, and the birefringence is 0.021.", "Born charges in e, as means over directions: Zn +1.73 (principal values +1.54, +1.81 and +1.85), Si +1.98 (principal values +1.81, +2.00 and +2.14), As −1.69, P −2.03.", "Where the gap without exact exchange is narrow or closed, as it is here, HSE06's electronic permittivity can be far off."]}, "run_times": {"this_property": ["HSE06 single point (8 atoms, 48 k-points): 16 s on 16 vCPUs (AMD EPYC).", "HSE06 DFPT permittivity and Born charges with their ground state (8 atoms, 48 k-points): 11 min on 16 vCPUs (AMD EPYC).", "HSE06 DFPT permittivity and Born charges with their ground state (8 atoms, 245 k-points): 32 min on 32 vCPUs (AMD EPYC).", "r²SCAN DFPT permittivity and Born charges with their ground state (8 atoms, 48 k-points): 94 s on 4 vCPUs (AMD EPYC).", "r²SCAN DFPT permittivity and Born charges with their ground state, 2 runs (8 atoms): 20 s (245 k-points) and 26 s (128 k-points, 432-point k-mesh for the density and further k-points of its own for the field's response) on 16 vCPUs (AMD EPYC).", "Together these used 21 vCPU-hours."]}}